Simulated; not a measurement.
{"formula": "TiV2W", "space_group": "Fm-3m", "property": "orbital make-up of the electronic states", "method": {"name": "r²SCAN, with Löwdin's projections of the states", "program": "our DFT code", "known_error": "In our tests on 61 crystals, our DFT code and VASP agreed within 0.05 eV on a centre and 1 point on a share nine times in ten, but another choice of orbitals often changes a share by 10 to 60% of itself, and typically moves a centre by 0.1 eV, or by 0.3 for an early metal's d and 0.7 for a metal's p."}, "notes": ["Our DFT code projects the states on free atoms' orbitals, made orthogonal by Löwdin's method, and our own script averages over energy, so counts and shares are approximate.", "A shell's centre is the mean energy of the middle 80% of its filled states, over all its element's atoms, and its marks are the means around their 10% and 90% points. Its count includes its share of the bonds, so a formally empty shell has one too.", "Energies are from the Fermi level, and states are counted down to −17 eV. A shell may have gaps between its marks, so its centre is a mean and needn't be a level. Weight in a distant band can pull a mark far out, and the centre too.", "Densities of states are of both spins, and are converged to about 5%, except beside narrow peaks and in dips. Those at the Fermi level are averaged over about 0.1 eV, so beside a steep edge they take in its tail.", "The rest of the states lies in shells that aren't named, such as most elements' outer s, or in no orbital, as between the atoms. Most metals' empty p shells aren't projected on, so their neighbours' counts and shares take in part of that weight.", "These states are calculated without spin–orbit coupling, which would split W 5d.", "The remaining notes are on the crystal's structure and ground state.", "r²SCAN can give a metal moments that are too large, or that the real one lacks, and can choose the wrong order."], "values": {"filled_shells": {"Ti 3d": {"electrons_per_atom": 2.9, "centre_eV": -1.69, "lower_mark_eV": -3.5, "upper_mark_eV": -0.4}, "V 3d": {"electrons_per_atom": 3.9, "centre_eV": -1.54, "lower_mark_eV": -3.2, "upper_mark_eV": -0.3}, "W 5d": {"electrons_per_atom": 5.2, "centre_eV": -2.05, "lower_mark_eV": -3.4, "upper_mark_eV": -0.8}}, "states_at_the_fermi_level_per_eV_per_atom": 0.93, "mean_states_per_eV_per_atom_in_ranges_from_the_fermi_level": {"−1.5 to 0 eV": 1.35, "−0.3 to 0 eV": 1.0, "0 to 0.3 eV": 1.02, "0 to 1.5 eV": 0.77}, "shares_at_the_fermi_level_percent": {"V 3d": 55, "Ti 3d": 20, "W 5d": 8, "the rest": 18}, "states_at_the_fermi_level_per_eV_per_atom_of_its_element": {"Ti 3d": 0.74, "V 3d": 1.02, "W 5d": 0.3}}, "structure": {"cell": {"a": 6.214}, "sites": [["Ti", "4a", 0, 0, 0], ["V", "8c", 0.25, 0.25, 0.25], ["W", "4b", 0.5, 0.5, 0.5]], "relaxed_in": "r²SCAN", "starting_structure": "a calculated one from the Alexandria database"}, "ground_state": {"method": "r²SCAN", "program": "our DFT code", "energy_above_hull_meV_per_atom": 24, "magnetic_order": "ferromagnetic"}, "notes_on_the_results": {"notes": ["Within 1.5 eV of the Fermi level the density of states, per eV and atom and averaged over about 0.1 eV, is highest (1.74) at −1.20 eV. It stays above half of that from −2.12 to +0.47 eV, which reaches beyond those 1.5 eV. Within 1.5 eV of the Fermi level it is lowest (0.53) at +1.20 eV."]}, "run_times": {"this_property": ["Our DFT code, r²SCAN single point with density of states (4 atoms, 10×10×10 k-mesh, 18×18×18 k-mesh for the density of states, spin-polarised): 24 s on 4 vCPUs (AMD EPYC)."]}}